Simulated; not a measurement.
{"series": "Wet etching of Si(NHSiH₃)(NH₂)₂–NH₂, with 3 further water molecules", "what_changes": "the etchant", "about": "These values are gathered from the members' own records, and the series may have further members that aren't given here. A pair of members is compared in the methods that have both. The methods disagree on it if two put it in opposite orders, each by more than any stated margin, and it's otherwise too close to tell if one is within that margin. Signs are counted likewise. A percentage is null where the mean size is within the margin. Agreement between methods doesn't show that they're right.", "quantities": [{"quantity": "the free-energy barrier at 25 °C, in kJ/mol, as the largest rise from the separate reactants, their complex or an intermediate", "methods_and_checks": ["Each cluster is a free molecule, whose name gives the bond that breaks after a dash, or as atoms 1 and 2 of its SMILES, and one step's rate isn't a film's etch rate. The functionals' values are def2-TZVPD single points by PySCF 2.15.1, in SMD water unless another continuum is named, on B3LYP-D4's structures, which a learned potential proposed, and with B3LYP-D4's vibrations. Any CCSD(T) is Psi4 1.11's DLPNO, with MP2's correction to the basis limit and ωB97M-V's solvation. The separate reactants are the cluster alone, and the etchant with its waters, each at 1 mol/L but for water, which is pure. Every method's barrier is along the path whose top is the lowest found by ωB97M-V, though it may start from a minimum beside that path, and every method's highest free energy is on that same path, which needn't be the lowest by the other methods. These calculations missed their check against measurements. ωB97M-V's barriers are 13 kJ/mol (17%) off on average for molecules in water, and order 49 of 53 clearly different pairs rightly, but its differences are about as far off as the measured ones are large. Against films' etch rates it's 27 kJ/mol (30%) off for Si, Ge and their compounds, and 44 (54%) too low for metals' oxides. It orders only 24 of 35 clear pairs of films rightly, and wrongly makes nitride faster than silica in dilute HF, and Ge slower than Si in H₂O₂.", {"for": ["OH⁻", "H₃O⁺ (hydrolysis)", "water, helped by H₃PO₄", "water, helped by NH₃", "OH⁻ with N(CH₃)₄⁺"], "about": "Water's own path also runs in such a bath, so a barrier above water's doesn't mean that this etchant slows the step."}, {"for": ["two HF", "HF with H₃O⁺", "F⁻ with NH₄⁺", "HF₂⁻ with NH₄⁺", "HF with HCl", "HF with H₃PO₄", "OH⁻ with N(CH₃)₄⁺"], "about": "The etchant's parts start together, and the cost of bringing them together from a dilute bath is left out."}], "members": [{"member": "water", "note": "Associative.", "ωB97M-V": 78.0, "PBE0-D3(BJ)": 72.5, "r²SCAN-D4": 66.3, "LC-ωPBE-D3(BJ)": 74.9, "ωB97M-V in C-PCM": 81.0}, {"member": "OH⁻", "note": "Associative.", "ωB97M-V": 61.1, "PBE0-D3(BJ)": 64.5, "r²SCAN-D4": 58.4, "LC-ωPBE-D3(BJ)": 66.5, "CCSD(T)": 66.7, "ωB97M-V in C-PCM": 63.7}, {"member": "H₃O⁺ (hydrolysis)", "note": "Associative.", "ωB97M-V": 26.1, "PBE0-D3(BJ)": 27.1, "r²SCAN-D4": 28.9, "LC-ωPBE-D3(BJ)": 29.7, "ωB97M-V in C-PCM": 28.5}, {"member": "HF", "note": "Associative.", "ωB97M-V": 19.5, "PBE0-D3(BJ)": 23.8, "r²SCAN-D4": 22.4, "LC-ωPBE-D3(BJ)": 28.9, "CCSD(T)": 21.0, "ωB97M-V in C-PCM": 21.6}, {"member": "F⁻", "note": "Associative.", "ωB97M-V": 69.9, "PBE0-D3(BJ)": 70.5, "r²SCAN-D4": 63.0, "LC-ωPBE-D3(BJ)": 75.7, "CCSD(T)": 77.0, "ωB97M-V in C-PCM": 71.8}, {"member": "HF₂⁻", "note": "Associative.", "ωB97M-V": 37.1, "PBE0-D3(BJ)": 40.4, "r²SCAN-D4": 28.5, "LC-ωPBE-D3(BJ)": 40.1, "ωB97M-V in C-PCM": 51.7}, {"member": "two HF", "note": "Associative. Its zero leaves out the coming together of HF and HF from a dilute bath, whose free energy is +4 kJ/mol by ωB97M-V at 1 mol/L, from three waters round each.", "ωB97M-V": 42.6, "PBE0-D3(BJ)": 46.6, "r²SCAN-D4": 42.2, "LC-ωPBE-D3(BJ)": 45.0}, {"member": "H₂F₃⁻", "note": "Associative.", "ωB97M-V": 23.2, "PBE0-D3(BJ)": 29.4, "r²SCAN-D4": 27.3, "LC-ωPBE-D3(BJ)": 28.8, "ωB97M-V in C-PCM": 34.9}, {"member": "HF with H₃O⁺", "note": "Associative. Its zero leaves out the coming together of HF and H₃O⁺ from a dilute bath, whose free energy is +21 kJ/mol by ωB97M-V at 1 mol/L, from three waters round each.", "ωB97M-V": 31.0, "PBE0-D3(BJ)": 35.6, "r²SCAN-D4": 33.4, "LC-ωPBE-D3(BJ)": 37.8, "ωB97M-V in C-PCM": 31.8}, {"member": "F⁻ with NH₄⁺", "note": "Associative. Its zero leaves out the coming together of F⁻ and NH₄⁺ from a dilute bath, whose free energy is −6 kJ/mol by ωB97M-V at 1 mol/L, from three waters round each.", "ωB97M-V": 48.0, "PBE0-D3(BJ)": 52.5, "r²SCAN-D4": 46.7, "LC-ωPBE-D3(BJ)": 54.6, "ωB97M-V in C-PCM": 48.9}, {"member": "HF₂⁻ with NH₄⁺", "note": "Associative. Its zero leaves out the coming together of HF₂⁻ and NH₄⁺ from a dilute bath, whose free energy is +11 kJ/mol by ωB97M-V at 1 mol/L, from three waters round each.", "ωB97M-V": 25.2, "PBE0-D3(BJ)": 30.5, "r²SCAN-D4": 29.6, "LC-ωPBE-D3(BJ)": 31.3, "ωB97M-V in C-PCM": 39.0}, {"member": "HF with HCl", "note": "Associative. Its zero leaves out the coming together of Cl⁻, H₃O⁺ and HF from a dilute bath, whose free energy is +45 kJ/mol by ωB97M-V at 1 mol/L, from three waters round each.", "ωB97M-V": 30.3, "PBE0-D3(BJ)": 33.0, "r²SCAN-D4": 31.9, "LC-ωPBE-D3(BJ)": 36.2, "ωB97M-V in C-PCM": 31.3}, {"member": "HF with H₃PO₄", "note": "Associative. Its zero leaves out the coming together of HF and H₃PO₄ from a dilute bath, whose free energy is +3 kJ/mol by ωB97M-V at 1 mol/L, from three waters round each.", "ωB97M-V": 77.5, "PBE0-D3(BJ)": 82.5, "r²SCAN-D4": 77.8, "LC-ωPBE-D3(BJ)": 85.6, "ωB97M-V in C-PCM": 82.4}, {"member": "H₃PO₄", "note": "Associative.", "ωB97M-V": 37.9, "PBE0-D3(BJ)": 41.0, "r²SCAN-D4": 38.3, "LC-ωPBE-D3(BJ)": 42.8, "ωB97M-V in C-PCM": 46.5}, {"member": "H₂PO₄⁻", "note": "Associative.", "ωB97M-V": 29.0, "PBE0-D3(BJ)": 25.6, "r²SCAN-D4": 25.1, "LC-ωPBE-D3(BJ)": 23.1, "ωB97M-V in C-PCM": 40.4}, {"member": "water, helped by H₃PO₄", "note": "Associative.", "ωB97M-V": 27.0, "PBE0-D3(BJ)": 29.9, "r²SCAN-D4": 28.8, "ωB97M-V in C-PCM": 26.6}, {"member": "water, helped by NH₃", "note": "Associative.", "ωB97M-V": 68.9, "PBE0-D3(BJ)": 57.8, "r²SCAN-D4": 50.1, "LC-ωPBE-D3(BJ)": 65.1, "ωB97M-V in C-PCM": 78.6}, {"member": "OH⁻ with N(CH₃)₄⁺", "note": "Associative. Its zero leaves out the coming together of C₄H₁₂N⁺ and OH⁻ from a dilute bath, whose free energy is +6 kJ/mol by ωB97M-V at 1 mol/L, from three waters round each.", "ωB97M-V": 67.8, "PBE0-D3(BJ)": 67.5, "r²SCAN-D4": 66.9, "LC-ωPBE-D3(BJ)": 69.3, "ωB97M-V in C-PCM": 76.9}, {"member": "HO₂⁻, keeping its O–O bond", "note": "Associative.", "ωB97M-V": 52.3, "PBE0-D3(BJ)": 53.4, "r²SCAN-D4": 47.1, "LC-ωPBE-D3(BJ)": 56.7, "ωB97M-V in C-PCM": 57.6}]}, {"quantity": "the path's highest free energy above the separate reactants at 25 °C, in kJ/mol", "methods_and_checks": ["Each cluster is a free molecule, whose name gives the bond that breaks after a dash, or as atoms 1 and 2 of its SMILES, and one step's rate isn't a film's etch rate. The functionals' values are def2-TZVPD single points by PySCF 2.15.1, in SMD water unless another continuum is named, on B3LYP-D4's structures, which a learned potential proposed, and with B3LYP-D4's vibrations. Any CCSD(T) is Psi4 1.11's DLPNO, with MP2's correction to the basis limit and ωB97M-V's solvation. The separate reactants are the cluster alone, and the etchant with its waters, each at 1 mol/L but for water, which is pure. Every method's barrier is along the path whose top is the lowest found by ωB97M-V, though it may start from a minimum beside that path, and every method's highest free energy is on that same path, which needn't be the lowest by the other methods. These calculations missed their check against measurements. ωB97M-V's barriers are 13 kJ/mol (17%) off on average for molecules in water, and order 49 of 53 clearly different pairs rightly, but its differences are about as far off as the measured ones are large. Against films' etch rates it's 27 kJ/mol (30%) off for Si, Ge and their compounds, and 44 (54%) too low for metals' oxides. It orders only 24 of 35 clear pairs of films rightly, and wrongly makes nitride faster than silica in dilute HF, and Ge slower than Si in H₂O₂.", {"for": ["OH⁻", "H₃O⁺ (hydrolysis)", "water, helped by H₃PO₄", "water, helped by NH₃", "OH⁻ with N(CH₃)₄⁺"], "about": "Water's own path also runs in such a bath, so a barrier above water's doesn't mean that this etchant slows the step."}, {"for": ["two HF", "HF with H₃O⁺", "F⁻ with NH₄⁺", "HF₂⁻ with NH₄⁺", "HF with HCl", "HF with H₃PO₄", "OH⁻ with N(CH₃)₄⁺"], "about": "The etchant's parts start together, and the cost of bringing them together from a dilute bath is left out."}], "members": [{"member": "water", "ωB97M-V": 78.0, "PBE0-D3(BJ)": 72.5, "r²SCAN-D4": 66.3, "LC-ωPBE-D3(BJ)": 74.9, "ωB97M-V in C-PCM": 81.0}, {"member": "OH⁻", "ωB97M-V": 61.1, "PBE0-D3(BJ)": 64.5, "r²SCAN-D4": 58.4, "LC-ωPBE-D3(BJ)": 66.5, "CCSD(T)": 66.7, "ωB97M-V in C-PCM": 63.7}, {"member": "H₃O⁺ (hydrolysis)", "ωB97M-V": 3.4, "PBE0-D3(BJ)": -7.6, "r²SCAN-D4": -8.2, "LC-ωPBE-D3(BJ)": -2.7, "ωB97M-V in C-PCM": 2.8}, {"member": "HF", "ωB97M-V": 7.4, "PBE0-D3(BJ)": 13.4, "r²SCAN-D4": 6.1, "LC-ωPBE-D3(BJ)": 9.2, "CCSD(T)": 14.4, "ωB97M-V in C-PCM": 21.6}, {"member": "F⁻", "ωB97M-V": 69.9, "PBE0-D3(BJ)": 70.5, "r²SCAN-D4": 63.0, "LC-ωPBE-D3(BJ)": 75.7, "CCSD(T)": 77.0, "ωB97M-V in C-PCM": 71.8}, {"member": "HF₂⁻", "ωB97M-V": 37.1, "PBE0-D3(BJ)": 40.4, "r²SCAN-D4": 28.5, "LC-ωPBE-D3(BJ)": 40.1, "ωB97M-V in C-PCM": 51.7}, {"member": "two HF", "ωB97M-V": -0.1, "PBE0-D3(BJ)": 2.8, "r²SCAN-D4": -0.3, "LC-ωPBE-D3(BJ)": -2.7, "ωB97M-V in C-PCM": 10.7}, {"member": "H₂F₃⁻", "ωB97M-V": 11.2, "PBE0-D3(BJ)": 20.3, "r²SCAN-D4": 10.4, "LC-ωPBE-D3(BJ)": 15.9, "ωB97M-V in C-PCM": 34.9}, {"member": "HF with H₃O⁺", "ωB97M-V": -27.5, "PBE0-D3(BJ)": -24.0, "r²SCAN-D4": -23.5, "LC-ωPBE-D3(BJ)": -30.1, "ωB97M-V in C-PCM": -32.6}, {"member": "F⁻ with NH₄⁺", "ωB97M-V": 48.0, "PBE0-D3(BJ)": 52.5, "r²SCAN-D4": 46.7, "LC-ωPBE-D3(BJ)": 54.6, "ωB97M-V in C-PCM": 48.9}, {"member": "HF₂⁻ with NH₄⁺", "ωB97M-V": 19.2, "PBE0-D3(BJ)": 23.6, "r²SCAN-D4": 13.1, "LC-ωPBE-D3(BJ)": 19.2, "ωB97M-V in C-PCM": 39.0}, {"member": "HF with HCl", "ωB97M-V": -23.3, "PBE0-D3(BJ)": -18.3, "r²SCAN-D4": -17.8, "LC-ωPBE-D3(BJ)": -24.9, "ωB97M-V in C-PCM": -27.4}, {"member": "HF with H₃PO₄", "ωB97M-V": 0.5, "PBE0-D3(BJ)": -2.0, "r²SCAN-D4": -6.5, "LC-ωPBE-D3(BJ)": -5.8, "ωB97M-V in C-PCM": 18.8}, {"member": "H₃PO₄", "ωB97M-V": 7.3, "PBE0-D3(BJ)": 0.1, "r²SCAN-D4": -0.4, "LC-ωPBE-D3(BJ)": 0.6, "ωB97M-V in C-PCM": 20.0}, {"member": "H₂PO₄⁻", "ωB97M-V": 29.0, "PBE0-D3(BJ)": 25.6, "r²SCAN-D4": 25.1, "LC-ωPBE-D3(BJ)": 23.1, "ωB97M-V in C-PCM": 40.4}, {"member": "water, helped by H₃PO₄", "PBE0-D3(BJ)": 6.5, "r²SCAN-D4": 5.7, "LC-ωPBE-D3(BJ)": 6.5, "ωB97M-V in C-PCM": 21.7}, {"member": "water, helped by NH₃", "ωB97M-V": 68.9, "PBE0-D3(BJ)": 57.8, "r²SCAN-D4": 50.1, "LC-ωPBE-D3(BJ)": 65.1, "ωB97M-V in C-PCM": 78.6}, {"member": "OH⁻ with N(CH₃)₄⁺", "ωB97M-V": 67.8, "PBE0-D3(BJ)": 67.5, "r²SCAN-D4": 66.9, "LC-ωPBE-D3(BJ)": 69.3, "ωB97M-V in C-PCM": 76.9}, {"member": "HO₂⁻, keeping its O–O bond", "ωB97M-V": 52.3, "PBE0-D3(BJ)": 53.4, "r²SCAN-D4": 47.1, "LC-ωPBE-D3(BJ)": 56.7, "ωB97M-V in C-PCM": 57.6}]}, {"quantity": "the free energy of the whole reaction with the neutral reagent, between separate molecules with no explicit water at 25 °C, in kJ/mol", "methods_and_checks": ["Each cluster is a free molecule, whose name gives the bond that breaks after a dash, or as atoms 1 and 2 of its SMILES, and one step's rate isn't a film's etch rate. The functionals' values are def2-TZVPD single points by PySCF 2.15.1, in SMD water unless another continuum is named, on B3LYP-D4's structures, which a learned potential proposed, and with B3LYP-D4's vibrations. Any CCSD(T) is Psi4 1.11's DLPNO, with MP2's correction to the basis limit and ωB97M-V's solvation. The separate reactants are the cluster alone, and the etchant with its waters, each at 1 mol/L but for water, which is pure.", "Against eight measured equilibria, ωB97M-V's net reactions are 28 kJ/mol (109%) too favourable for the four in which HF replaces a borate's OH, and 6 (47%) off on average for the rest.", {"for": ["HF"], "about": "Against the NBS tables (Wagman et al., J. Phys. Chem. Ref. Data 11, Suppl. 2, 1982), ωB97M-V in SMD hydrates a lone HF 14 kJ/mol (43%) too weakly, and a water 4 kJ/mol (16%) too strongly, which by itself makes the side with HF too high."}], "members": [{"member": "water", "ωB97M-V": -50.9, "PBE0-D3(BJ)": -47.8, "r²SCAN-D4": -52.9, "LC-ωPBE-D3(BJ)": -47.8, "CCSD(T)": -50.2, "ωB97M-V in C-PCM": -55.9}, {"member": "HF", "ωB97M-V": -93.9, "PBE0-D3(BJ)": -90.0, "r²SCAN-D4": -98.1, "LC-ωPBE-D3(BJ)": -90.7, "CCSD(T)": -92.8, "ωB97M-V in C-PCM": -95.0}, {"member": "H₃PO₄", "note": "The form of N[Si](N)(N[SiH3])OP(=O)(O)O that is used has NH₃(Si) and O(P) in place of the named form's NH₂(Si) and OH(P), since none was found that is clearly lower by ωB97M-V.", "ωB97M-V": -78.1, "PBE0-D3(BJ)": -80.9, "r²SCAN-D4": -83.0, "LC-ωPBE-D3(BJ)": -83.8, "CCSD(T)": -78.3, "ωB97M-V in C-PCM": -70.6}], "agreement": {"margin": 4.0, "all methods": {"on_each_member's_sign": {"agree": 3, "disagree": 0}, "on_each_pair's_order": {"agree": 3, "disagree": 0}}, "PBE0-D3(BJ) against ωB97M-V": {"on_each_member's_sign": {"agree": 3, "disagree": 0}, "on_each_pair's_order": {"agree": 3, "disagree": 0}, "mean_difference": 1.4, "mean_absolute_difference_as_percent_of_the_mean_size": 4.4, "mean_absolute_difference_in_changes_between_members_as_percent_of_their_mean_size": 15.6}, "r²SCAN-D4 against ωB97M-V": {"on_each_member's_sign": {"agree": 3, "disagree": 0}, "on_each_pair's_order": {"agree": 3, "disagree": 0}, "mean_difference": -3.7, "mean_absolute_difference_as_percent_of_the_mean_size": 5.0, "mean_absolute_difference_in_changes_between_members_as_percent_of_their_mean_size": 6.7}, "LC-ωPBE-D3(BJ) against ωB97M-V": {"on_each_member's_sign": {"agree": 3, "disagree": 0}, "on_each_pair's_order": {"agree": 3, "disagree": 0}, "mean_difference": 0.2, "mean_absolute_difference_as_percent_of_the_mean_size": 5.4, "mean_absolute_difference_in_changes_between_members_as_percent_of_their_mean_size": 20.7}, "CCSD(T) against ωB97M-V": {"on_each_member's_sign": {"agree": 3, "disagree": 0}, "on_each_pair's_order": {"agree": 3, "disagree": 0}, "mean_difference": 0.533, "mean_absolute_difference_as_percent_of_the_mean_size": 0.9, "mean_absolute_difference_in_changes_between_members_as_percent_of_their_mean_size": 3.0}, "ωB97M-V in C-PCM against ωB97M-V": {"on_each_member's_sign": {"agree": 3, "disagree": 0}, "on_each_pair's_order": {"agree": 3, "disagree": 0}, "mean_difference": 0.467, "mean_absolute_difference_as_percent_of_the_mean_size": 6.1, "mean_absolute_difference_in_changes_between_members_as_percent_of_their_mean_size": 29.1}}}]}